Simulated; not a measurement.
{"material": "amorphous Si₅₇Al₃₄Y₉ oxide", "family": "silicate glasses and oxynitrides", "design": {"base": "Si", "second": "Y", "second_percent": 9, "third": "Al", "third_percent": 34, "fourth": null, "fourth_percent": 0, "nitrogen": 0}, "nominal_atomic_percent": {"Al": 12.21, "O": 64.09, "Si": 20.47, "Y": 3.23}, "method": "The learned potential PET-MAD-S 1.6 cooled 6 melts of about 103 atoms (starting temperature 3900 to 4400 K) at 85 to 96 K/ps, with its pressure corrected to DFT's, to 45% of their starting temperature, and then to 300 K in a few ps. r²SCAN+rVV10 then relaxed each glass's atoms and volume at 0 K. Springs kept the hot anions from pairing. So fast a quench leaves more disorder than a real glass has, and the composition may really crystallise or unmix. VASP then calculated the cells in r²SCAN+rVV10 at one k-point, without spin. A cell counts as relaxed if no force is over 0.15 eV/Å. A learned potential proposes how the ions follow a strain or a field, and directions in which it slides are pinned. That can leave one cell's modulus a fifth too high. The moduli are Voigt's averages, an upper bound. Neighbours are counted within 1.32 times the cation's usual distance to its three nearest anions, and their means are over the cations. The mean bond length averages each kind of bond's median. The formation energy is from the elements' crystals and molecules, whose runs had their own cutoff and k-meshes, with no correction. The electrons' responses are plain r²SCAN's. The spectrum is of independent electrons on a finer mesh, with the empty bands raised by HSE06's shift. Tauc's line is fitted where α is 30,000 to 200,000 per cm, and no gap is given where it ends well below the cells' lowest transitions. The index is at 633 nm, from ε∞ in a finite field, with that spectrum's dispersion.", "check_against_measurements": {"summary": "Against measurements on dense films and bulk glasses of oxides and oxynitrides, this method's mean error, and its root-mean-square error in a change, were: density 1% low and 5% (45 cases); Young's modulus 18% low and 21% (29 cases); index 1% high and 3% (34 cases); dielectric constant κ 3% low and 37% (76 cases); Tauc gap 13% low and 23% (31 cases, and 1 with no value). Over amorphous materials of all sorts, they were 1% high and 2% for 50 bond lengths, and 1% high and 13% for 53 coordination numbers. No formation energy or thermal conductivity was compared.", "properties": {"density": {"bar": "met", "least_change_taken_as_resolved": "12%"}, "Young's modulus": {"bar": "missed, with an error in a change of 21% (23% among films), against a bar of 11% and 64% for predicting no change", "least_change_taken_as_resolved": "26%"}, "refractive index": {"bar": "missed, with an error in a change of 4.1% among films, against a bar of 3.5% and 19% for predicting no change", "least_change_taken_as_resolved": "7%"}, "dielectric constant κ": {"bar": "missed, with an error in a change of 37% (45% among films), against a bar of 15% and 90% for predicting no change", "least_change_taken_as_resolved": "57%"}, "Tauc gap": {"bar": "missed, with an error in a change of 23%, against a bar of 9% and 39% for predicting no change", "least_change_taken_as_resolved": "26%"}, "mean bond length": {"bar": "missed, with an error in a change of 2.7% among films, against a bar of 2% and 22% for predicting no change", "least_change_taken_as_resolved": "4%"}, "mean coordination number": {"bar": "missed, with an error in a change of 13% (15% among films), against a bar of 10% and 69% for predicting no change", "least_change_taken_as_resolved": "17%"}}}, "density_g_per_cm3": {"mean": 2.813, "standard_error": 0.049, "cells": 6}, "youngs_modulus_gpa": {"mean": 81.633, "standard_error": 4.678, "cells": 6}, "refractive_index": {"mean": 1.591, "standard_error": 0.011, "cells": 4}, "static_dielectric_constant": {"mean": 6.803, "standard_error": 0.277, "cells": 4}, "tauc_gap_ev": {"mean": 6.535, "standard_error": 0.029, "cells": 4}, "mean_coordination": {"mean": 4.279, "standard_error": 0.027, "cells": 6}, "mean_bond_length_angstrom": {"mean": 1.771, "standard_error": 0.006, "cells": 6}, "formation_energy_ev_per_atom": {"mean": -3.093, "standard_error": 0.013, "cells": 6}, "reuss_lower_bound_on_youngs_modulus_gpa": 67.572, "neighbours": {"Al": {"O": {"number": 4.224, "median_distance_angstrom": 1.775}}, "O": {"Al": {"number": 0.811, "median_distance_angstrom": 1.775}, "Si": {"number": 1.275, "median_distance_angstrom": 1.624}, "Y": {"number": 0.313, "median_distance_angstrom": 2.357}}, "Si": {"O": {"number": 4.008, "median_distance_angstrom": 1.624}}, "Y": {"O": {"number": 6.2, "median_distance_angstrom": 2.357}}}, "spectrum": {"note": "Near and below the gap it includes the defect states that so fast a quench leaves.", "photon_energy_ev": [5.5, 6.0, 6.5, 7.0, 7.5, 8.0, 8.5, 9.0, 9.5], "epsilon_2": [0.001, 0.004, 0.024, 0.079, 0.229, 0.51, 0.822, 1.063, 1.331]}, "notes_on_the_results": {"remarks": ["HSE06's highest filled and lowest empty levels at Γ, which may be a defect's, lie 6.07, 5.77, 5.52, 5.96 eV apart in the cells. It puts the six levels on each side of the gap 1.22 eV further apart, on average, than r²SCAN does.", "Tauc's line is fitted to the cells' mean r²SCAN spectrum of independent electrons, raised by that much, where α is 30,000 to 200,000 cm⁻¹. α first reaches 10,000 cm⁻¹ at 6.90 eV and 100,000 cm⁻¹ at 7.95 eV.", "The cells' own indices are 1.595, 1.612, 1.561, 1.596, and those cells' mean density is 2.841 g/cm³."]}, "run_times": ["melt and quench on the learned potential PET-MAD-S 1.6 (with VASP's single points, to correct its pressure), 6 runs (103 atoms): 3,247 to 7,790 s each on 4 vCPUs (AMD EPYC, Intel Xeon).", "r²SCAN+rVV10 relaxation in VASP, 6 runs (103 atoms): 328 to 779 s each on 16 vCPUs (AMD EPYC, Intel Xeon).", "r²SCAN response to a field in VASP, 4 runs (103 atoms): 1,106 to 2,742 s each on 16 vCPUs (AMD EPYC).", "r²SCAN+rVV10 force constants in VASP, 4 runs (103 atoms): 347 to 808 s each on 16 vCPUs (AMD EPYC, Intel Xeon).", "r²SCAN+rVV10 elastic constants in VASP, 6 runs (103 atoms): 733 to 2,165 s each on 16 vCPUs (AMD EPYC, Intel Xeon).", "HSE06 levels in VASP, 4 runs (103 atoms): 85 to 209 s each on 16 vCPUs (AMD EPYC, Intel Xeon).", "r²SCAN optical spectrum in VASP, 4 runs (103 atoms): 322 to 644 s each on 16 vCPUs (AMD EPYC, Intel Xeon)."]}